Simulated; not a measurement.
{"formula": "PrAlSi2", "space_group": "P-3m1", "property": "Seebeck coefficient against doping and temperature", "of": {"carriers": "holes"}, "method": {"name": "Boltzmann equation at a constant relaxation time, on r²SCAN's bands with spin–orbit coupling", "program": "VASP 6.6.1 and BoltzTraP2 26.3.1", "known_error": "In our tests on six undoped semimetals at 300 K, it had the wrong sign in four, and missed the measured coefficients by 9 to 177 μV/K. In later tests with our DFT code on ScAs and WSi₂, whose bands overlap by over 1 eV, it had the right signs, and missed their small coefficients by up to 7 μV/K. Our only test on a doped crystal whose bands overlap by over 0.1 eV in r²SCAN was Cu₃SbSe₄, which is really a semiconductor, and there it missed measured coefficients by up to 340 μV/K."}, "notes": ["The bands are VASP's, with its own PAW files, since our DFT code can't give spin–orbit coupling with the PAW files that we made to hold 4f in the core. So their gap without the coupling can differ from the ground state's.", "Each mass is that of one parabolic band with as many holes and the same conductivity or Seebeck coefficient. Those are of the holes alone, and count the undoped crystal's own among them.", "The values without an axis are for grains of all orientations side by side.", "While one sign of carrier conducts, the coefficient depends on how the relaxation time changes with energy, and not on its length. The second set of values has scattering in proportion to the density of states, which in doped crystals missed measurements by more, nearly always falling short, and sometimes had the wrong sign. Among undoped semimetals it had the measured sign in CoSi, NbP, NbAs, TaAs and ScAs, but on r²SCAN's bands not in Fe₂VAl.", "Doping only moves the Fermi level in the static crystal's bands, which is crude at 10²¹ per cm³. Phonon drag and polarons are left out, and whether the crystal can be so doped or so heated isn't calculated.", "The remaining notes are on the crystal's structure and ground state.", "Pr is calculated as trivalent, with its 4f electrons held in the core, so their moment and levels are left out. Its PAW file is pslibrary's, regenerated with an added f projector that was set by agreement with VASP."], "caution": "Some of these results are doubtful; see the notes after them.", "values": {"seebeck_coefficient_microvolt_per_K": null}, "structure": {"cell": {"a": 4.167, "c": 11.266}, "sites": [["Pr", "2c", 0, 0, 0.1814], ["Al", "2d", "1/3", "2/3", 0.4171], ["Si", "2d", "1/3", "2/3", 0.0051], ["Si", "2d", "1/3", "2/3", 0.6431]], "relaxed_in": "r²SCAN", "starting_structure": "a calculated one from the Materials Project"}, "ground_state": {"method": "r²SCAN", "program": "our DFT code", "energy_above_hull_meV_per_atom": 27, "magnetic_order_without_4f_moments": "none"}, "notes_on_the_results": {"notes": ["The interpolation misses further points by about 30 meV, which is more than our check allows. So the figures are only a guide, and aren't counted as this crystal's values.", "The undoped crystal's own electrons and holes change the coefficient by 10 μV/K or more up to 10²¹ per cm³ at 300 K, up to 10²¹ at 600 K and up to 10²¹ at 900 K, and the second set's often at heavier doping and lower temperature too. Those values, of which some even have their sign reversed, hang on the overlap, and on giving electrons and holes the same relaxation time. r²SCAN can close a real gap.", "The bands have an overlap of 1.92 eV, against an overlap of 1.97 eV without spin–orbit coupling. A narrow gap or an overlap can change much with the method, and these results with it. The 4f electrons of Pr are held in the core. That leaves out their moments, which would scatter the carriers, and their levels, which may lie in the gap and trap them.", "Within 0.3 eV of their top, the valence bands have maxima at K (2 valleys). Valleys with a barrier of under 15 meV between them count as one.", "BoltzTraP2 interpolated the bands from 736 k-points that symmetry leaves distinct, and misses further points in and around the overlap by about 30 meV.", "If the real crystal has a gap, even HSE06 may leave it too narrow or closed, since the structure was relaxed without one, which can move the bonds that set it.", "The undoped values hang on the overlap, and the coefficient above all on the assumption that electrons and holes have the same relaxation time. At 300, 600 and 900 K the two sets disagree even in its sign, so the bands alone don't settle it.", "No doping that was calculated gives the coefficient the carriers' own sign, so they have no power factor."]}, "run_times": {"this_property": ["VASP, r²SCAN single point, 2 runs (8 atoms): 19 s (36 k-points, light settings) and 2.2 min (400 k-points) on 4 vCPUs (Intel Xeon).", "VASP, r²SCAN single point with band energies (8 atoms, 400 k-points, bands at 122 k-points): 3.0 min on 16 vCPUs (AMD EPYC).", "VASP, r²SCAN+SOC single point with band energies, 4 runs (8 atoms, 400 k-points): from 17 min (bands at 31 k-points) to 32 min (bands at 263 k-points) on 16 vCPUs, summing to 1.8 h.", "BoltzTraP2, band interpolation and Boltzmann transport (8 atoms, 13 bands, 736 irreducible k-points): 26 s on 4 vCPUs (Intel Xeon).", "BoltzTraP2, band interpolation and search for valleys (8 atoms, 13 bands, 736 irreducible k-points): 20 s on 4 vCPUs (Intel Xeon).", "Together these used 30 vCPU-hours."]}}